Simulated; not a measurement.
{"material": "amorphous SiO₂/largely crystalline HfO₂ with an oxide layer of 75% P and 25% Al", "family": "dipole layers between amorphous silica and largely crystalline hafnia", "design": {"dopant": "P", "codopant": "Al", "share": 25}, "added_cations_1e14_per_cm2": {"Al": 1.81, "P": 5.44}, "method": "Learned potentials made this structure. NEP89 quenched the two films, and PET-MAD relaxed them, and then, with every mass set to 25 u, melted the middle of the stack at 5000 K, held it at 3200 K for 4.5 ps, cooled it to 1400 K in 9 ps and then to 100 K, and relaxed it. r²SCAN at 500 eV (PAW, Γ point, dipole correction) then relaxed it for up to 12 steps, towards 0.12 eV/Å. Atoms tagged 0 stayed where the potentials put them, and those tagged 2 moved as one body. The undoped stacks' and crystalline oxides' values were calculated beforehand in the DFT code, with the same PAW files. A threshold shift is the vacuum step of a blank, which is the same stack with a layer of HfO₂, less this stack's. In trials with P alone, no chain of bonds joined the silica to the hafnia in 3 of 16 cells. The shift of such a cell is that of two separate faces with the oxide between them, and not of a bonded gate stack.", "check_against_measurements": "This method missed its check: for six elements, differences between mean shifts were 0.32 V off, where 0.25 was allowed and predicting no change gives 0.44. That supports a large change's direction, and not its size. The other quantities are unchecked. Measured with Al alone, in other stacks: +40 mV for each 10¹⁴/cm² (Suarez-Segovia et al., IEEE Electron Device Letters), and +0.12 V for 0.56 nm of its oxide (Zheng et al., IEEE Transactions on Electron Devices, 2022). No measured shift was compared for P.", "limits": "There is no silicon channel, gate metal or fixed charge, and the layer was put at the interface by hand. The potentials have no explicit long-range electrostatics. PET-MAD's energies favour large dipoles more than r²SCAN's do, so it probably exaggerates differences between layers. The slab's free faces can set its gap. The melt's height is fixed by an assumed volume for each oxide, which the added thickness mostly repeats.", "note": "This is one small glass. Its step scatters from glass to glass by 0.6 to 1.2 V, depending on the layer, so only the mean of many is a prediction. A state's shares are as the DFT code divides it among the atoms, and another division would give other shares.", "zero_of_the_shifts": "The blank only adds HfO₂ to HfO₂, which should shift nothing, yet its vacuum step lies 0.26 ± 0.05 V from that of the stack with no layer, for an unknown cause. So the zero of these shifts is unsure by about that much, and those from the blank were mostly more negative than the measured ones.", "threshold_shift_of_all_cells_V": {"mean": -0.291, "standard_error": 0.093, "cells": 126, "mean_from_the_stack_with_no_layer": -0.027}, "r2SCAN": {"vacuum_step_hafnia_less_silica_eV": -1.576, "slab_gap_eV": 3.744, "highest_filled_state_shares": {"O": 0.94, "Si": 0.0, "Hf": 0.02, "P": 0.04, "Al": 0.0}, "lowest_empty_state_shares": {"O": 0.4, "Si": 0.0, "Hf": 0.6, "P": 0.0, "Al": 0.0}, "threshold_shift_V": 0.66, "largest_force_left_eV_per_angstrom": 0.052, "dopants": {"Al": {"effective_coordination_number": 4.35, "oxygen_bond_angstrom": 1.816, "share_of_its_oxygens_on_Si": 0.11, "share_of_its_oxygens_on_Hf": 0.44}, "P": {"effective_coordination_number": 3.87, "oxygen_bond_angstrom": 1.538, "share_of_its_oxygens_on_Si": 0.18, "share_of_its_oxygens_on_Hf": 0.45}}, "Si_O_Si_bridges": 45, "oxygens_on_one_Si": 6, "O_O_bonds": 0}, "structure_from_the_learned_potentials": {"cell_angstrom": [10.5, 10.5, 30.0], "elements": "O O O O O O O O O O Si O O Si O Si O Si Si Si O O Si O Si Si O O O O O O O O O Si Si Si Si O O O O Si Si Si Si O O O O O O Si O Si Si Si O Si Si O O O Si O O O O O O O O O Hf O O Hf O O O O Hf Hf O Hf Hf O O O O O O O Hf Hf Hf O O O Hf O O O O Hf O O O O O Hf Hf O O O O Hf O O O Hf Hf O O Hf Hf O O O Hf O Hf O O Hf Hf O Hf O Hf O O O P O O O O Al Al O O O O O P P P O O P O O P O O O O O", "tags": "11111101011001100110110011000111111010000000110010101101010001010100000021221212222211112112111112211221111222121222221121212211222221111121221111111111111111111111111111", "positions_angstrom": [[1.989, 6.052, 12.071], [4.448, 6.913, 12.784], [9.402, 10.203, 10.75], [1.348, 0.47, 9.972], [10.182, 5.06, 11.26], [0.78, 5.037, 14.081], [4.453, 9.65, 6.802], [5.796, 0.711, 14.898], [8.537, 1.467, 6.353], [8.642, 7.067, 10.782], [3.579, 5.726, 12.009], [7.376, 3.233, 5.04], [0.946, 4.693, 7.042], [3.671, 2.569, 12.604], [5.796, 10.466, 10.503], [6.876, 3.673, 8.963], [5.668, 2.308, 6.565], [6.048, 0.436, 12.016], [1.272, 2.067, 10.371], [7.638, 4.477, 6.081], [7.705, 4.61, 10.04], [6.963, 2.12, 9.46], [7.037, 1.801, 5.825], [3.736, 7.984, 8.861], [4.295, 1.332, 15.416], [10.434, 10.284, 9.518], [4.227, 7.091, 6.454], [0.634, 2.072, 6.633], [2.06, 8.692, 6.935], [10.072, 1.94, 17.72], [3.9, 4.196, 12.563], [4.043, 5.827, 10.438], [7.58, 1.1, 12.046], [10.209, 2.178, 11.018], [2.417, 5.63, 16.916], [10.15, 5.696, 7.066], [8.604, 7.509, 12.374], [1.544, 3.213, 7.371], [5.978, 0.838, 9.212], [6.539, 0.26, 5.448], [0.088, 8.867, 8.767], [5.784, 6.479, 8.43], [7.687, 3.846, 7.579], [4.573, 2.698, 7.691], [5.703, 7.875, 12.312], [4.801, 7.008, 9.614], [0.469, 8.68, 7.185], [9.09, 5.178, 5.94], [5.668, 7.831, 10.691], [5.279, 3.87, 8.606], [5.75, 9.483, 12.766], [10.352, 9.984, 6.41], [2.407, 2.328, 11.544], [9.182, 1.042, 11.655], [9.738, 0.863, 8.54], [0.482, 5.696, 12.636], [5.798, 6.813, 6.823], [9.052, 5.598, 10.148], [4.536, 1.378, 8.647], [9.944, 0.983, 6.94], [3.575, 8.362, 7.272], [7.081, 7.18, 12.827], [6.461, 5.6, 5.994], [3.492, 2.023, 14.172], [6.073, 9.755, 6.665], [4.997, 1.678, 12.22], [9.519, 5.755, 8.559], [6.605, 8.215, 6.513], [3.15, 3.108, 7.03], [6.627, 10.364, 8.081], [1.504, 2.949, 8.959], [10.481, 7.232, 6.668], [4.583, 1.335, 23.143], [2.82, 8.089, 20.264], [1.08, 8.056, 24.532], [1.078, 9.31, 22.949], [4.477, 5.656, 19.299], [6.329, 5.472, 23.432], [7.337, 1.521, 16.722], [1.083, 6.585, 23.144], [6.329, 4.097, 24.902], [8.076, 9.312, 22.949], [9.83, 5.473, 23.432], [4.582, 2.804, 24.534], [1.414, 9.569, 16.838], [1.125, 4.083, 20.825], [8.186, 3.913, 20.864], [7.63, 2.504, 19.483], [8.08, 6.588, 23.142], [5.52, 8.453, 19.075], [1.157, 5.616, 19.469], [1.083, 4.059, 22.952], [6.231, 4.81, 21.218], [8.133, 10.228, 19.029], [9.816, 6.509, 19.54], [1.244, 9.245, 20.765], [2.712, 1.484, 19.377], [2.832, 1.657, 24.96], [2.83, 4.098, 24.91], [6.823, 9.58, 16.552], [9.431, 1.196, 19.5], [9.825, 1.658, 24.959], [2.832, 6.908, 24.96], [6.281, 7.684, 21.289], [8.046, 5.436, 19.681], [2.757, 6.588, 18.524], [10.119, 8.05, 20.849], [6.33, 9.348, 24.907], [8.081, 1.34, 23.134], [4.58, 6.587, 23.141], [2.811, 5.252, 21.372], [9.828, 0.222, 23.433], [6.33, 6.632, 19.564], [6.329, 6.906, 24.959], [9.83, 6.908, 24.958], [4.586, 9.311, 22.947], [4.577, 4.06, 22.951], [2.83, 0.222, 23.432], [2.737, 2.75, 20.978], [9.554, 0.063, 21.282], [1.079, 1.335, 23.149], [4.708, 9.089, 20.764], [4.582, 8.056, 24.532], [4.754, 2.296, 16.597], [2.83, 9.349, 24.901], [8.08, 2.806, 24.528], [6.237, 2.795, 17.902], [4.689, 2.689, 19.293], [8.08, 4.064, 22.946], [6.335, 1.655, 24.957], [8.079, 8.057, 24.533], [9.828, 4.1, 24.903], [6.332, 0.22, 23.432], [9.876, 5.25, 21.306], [9.279, 5.844, 17.577], [7.992, 9.2, 20.87], [4.355, 4.112, 20.791], [9.918, 2.78, 20.74], [1.08, 2.808, 24.536], [8.215, 0.212, 14.789], [2.831, 5.47, 23.437], [9.825, 9.349, 24.904], [3.026, 0.025, 21.154], [6.3, 10.354, 21.26], [0.375, 8.321, 16.953], [0.602, 7.225, 15.942], [6.992, 4.539, 17.408], [9.455, 8.832, 17.084], [0.788, 7.802, 18.382], [1.045, 5.424, 15.799], [7.784, 8.76, 17.831], [10.481, 9.46, 14.741], [8.666, 9.083, 12.954], [3.401, 8.15, 17.196], [0.946, 0.375, 19.555], [3.561, 10.392, 15.873], [0.89, 2.693, 17.47], [7.902, 5.76, 16.827], [9.407, 10.019, 13.953], [7.047, 6.985, 17.397], [9.966, 6.929, 12.989], [7.033, 0.362, 15.788], [8.051, 5.68, 15.374], [9.874, 0.748, 13.116], [3.0, 9.595, 17.086], [0.624, 3.798, 16.492], [3.442, 10.328, 18.36], [2.077, 1.764, 17.232], [8.133, 7.832, 19.359], [1.375, 3.136, 18.932]]}, "structure_after_r2SCAN": {"cell_angstrom": [10.5, 10.5, 30.0], "elements": "O O O O O O O O O O Si O O Si O Si O Si Si Si O O Si O Si Si O O O O O O O O O Si Si Si Si O O O O Si Si Si Si O O O O O O Si O Si Si Si O Si Si O O O Si O O O O O O O O O Hf O O Hf O O O O Hf Hf O Hf Hf O O O O O O O Hf Hf Hf O O O Hf O O O O Hf O O O O O Hf Hf O O O O Hf O O O Hf Hf O O Hf Hf O O O Hf O Hf O O Hf Hf O Hf O Hf O O O P O O O O Al Al O O O O O P P P O O P O O P O O O O O", "tags": "11111101011001100110110011000111111010000000110010101101010001010100000021221212222211112112111112211221111222121222221121212211222221111121221111111111111111111111111111", "positions_angstrom": [[1.932, 6.047, 12.047], [4.381, 6.892, 12.768], [9.326, 10.218, 10.718], [1.299, 0.464, 9.997], [10.142, 5.056, 11.167], [0.601, 4.883, 13.909], [4.453, 9.65, 6.802], [5.546, 0.619, 14.712], [8.537, 1.467, 6.353], [8.566, 7.068, 10.724], [3.521, 5.709, 11.984], [7.376, 3.233, 5.04], [0.946, 4.693, 7.042], [3.578, 2.555, 12.521], [5.767, 10.435, 10.476], [6.876, 3.673, 8.963], [5.668, 2.308, 6.565], [5.966, 0.423, 11.986], [1.194, 2.07, 10.342], [7.638, 4.477, 6.081], [7.667, 4.621, 10.034], [6.967, 2.117, 9.459], [7.037, 1.801, 5.825], [3.736, 7.984, 8.861], [4.015, 1.152, 15.232], [10.4, 10.274, 9.522], [4.227, 7.091, 6.454], [0.634, 2.072, 6.633], [2.06, 8.692, 6.935], [9.723, 1.745, 17.442], [3.834, 4.177, 12.535], [3.995, 5.813, 10.417], [7.489, 1.109, 12.014], [10.13, 2.188, 10.988], [2.118, 5.426, 16.704], [10.15, 5.696, 7.066], [8.526, 7.487, 12.312], [1.544, 3.213, 7.371], [5.978, 0.838, 9.212], [6.539, 0.26, 5.448], [0.088, 8.867, 8.767], [5.784, 6.479, 8.43], [7.687, 3.846, 7.579], [4.573, 2.698, 7.691], [5.64, 7.848, 12.305], [4.78, 6.986, 9.606], [0.469, 8.68, 7.185], [9.09, 5.178, 5.94], [5.64, 7.8, 10.689], [5.279, 3.87, 8.606], [5.67, 9.462, 12.731], [10.352, 9.984, 6.41], [2.324, 2.364, 11.482], [9.089, 1.061, 11.612], [9.738, 0.863, 8.54], [0.404, 5.671, 12.529], [5.798, 6.813, 6.823], [8.999, 5.606, 10.106], [4.536, 1.378, 8.647], [9.944, 0.983, 6.94], [3.575, 8.362, 7.272], [7.021, 7.151, 12.812], [6.461, 5.6, 5.994], [3.267, 1.908, 14.015], [6.073, 9.755, 6.665], [4.911, 1.671, 12.147], [9.519, 5.755, 8.559], [6.605, 8.215, 6.513], [3.15, 3.108, 7.03], [6.627, 10.364, 8.081], [1.504, 2.949, 8.959], [10.481, 7.232, 6.668], [4.178, 1.136, 22.851], [2.441, 7.901, 20.013], [0.676, 7.857, 24.241], [0.673, 9.111, 22.657], [4.101, 5.447, 19.03], [5.925, 5.273, 23.14], [7.023, 1.371, 16.587], [0.678, 6.386, 22.853], [5.924, 3.898, 24.61], [7.672, 9.113, 22.658], [9.426, 5.274, 23.14], [4.178, 2.606, 24.242], [1.125, 9.411, 16.651], [0.731, 3.894, 20.534], [7.799, 3.734, 20.59], [7.252, 2.303, 19.247], [7.675, 6.389, 22.85], [5.116, 8.234, 18.782], [0.769, 5.43, 19.184], [0.679, 3.86, 22.661], [5.848, 4.609, 20.931], [7.771, 10.036, 18.751], [9.433, 6.327, 19.265], [0.849, 9.053, 20.472], [2.345, 1.298, 19.13], [2.428, 1.458, 24.668], [2.425, 3.899, 24.619], [6.532, 9.424, 16.286], [9.062, 1.014, 19.222], [9.421, 1.46, 24.668], [2.428, 6.71, 24.668], [5.888, 7.482, 20.986], [7.674, 5.256, 19.407], [2.401, 6.409, 18.296], [9.716, 7.87, 20.576], [5.925, 9.15, 24.616], [7.676, 1.141, 22.842], [4.176, 6.388, 22.849], [2.414, 5.068, 21.081], [9.423, 0.023, 23.141], [5.945, 6.437, 19.252], [5.924, 6.707, 24.667], [9.426, 6.709, 24.666], [4.182, 9.112, 22.656], [4.173, 3.861, 22.659], [2.425, 0.024, 23.14], [2.333, 2.564, 20.724], [9.164, -0.118, 20.999], [0.675, 1.136, 22.857], [4.325, 8.897, 20.473], [4.177, 7.857, 24.24], [4.414, 2.083, 16.45], [2.426, 9.15, 24.609], [7.676, 2.607, 24.237], [5.872, 2.64, 17.712], [4.314, 2.476, 19.084], [7.676, 3.865, 22.655], [5.93, 1.456, 24.665], [7.675, 7.858, 24.242], [9.424, 3.901, 24.612], [5.928, 0.021, 23.14], [9.487, 5.066, 21.022], [8.911, 5.658, 17.297], [7.605, 9.014, 20.577], [3.961, 3.922, 20.525], [9.534, 2.604, 20.444], [0.676, 2.609, 24.245], [7.989, 0.153, 14.655], [2.427, 5.271, 23.145], [9.421, 9.151, 24.613], [2.625, -0.163, 20.876], [5.908, 10.166, 20.963], [0.07, 8.176, 16.717], [0.307, 7.056, 15.739], [6.585, 4.401, 17.202], [9.147, 8.672, 16.847], [0.448, 7.658, 18.163], [0.753, 5.249, 15.613], [7.474, 8.569, 17.546], [10.276, 9.407, 14.67], [8.558, 9.074, 12.826], [3.078, 7.959, 16.942], [0.568, 0.187, 19.282], [3.289, 10.195, 15.639], [0.544, 2.496, 17.203], [7.531, 5.565, 16.558], [9.236, 10.001, 13.864], [6.716, 6.83, 17.082], [9.896, 6.911, 12.914], [6.765, 0.245, 15.608], [7.666, 5.399, 15.112], [9.752, 0.744, 13.089], [2.706, 9.41, 16.856], [0.279, 3.622, 16.253], [3.138, 10.149, 18.131], [1.731, 1.572, 16.961], [7.753, 7.645, 19.074], [1.014, 2.94, 18.665]]}, "run_times": ["melt and quench of 2 cells with the learned potential PET-MAD, 64 runs (170 atoms): 2,314 to 6,516 s each on 4 vCPUs (AMD EPYC, Intel Xeon).", "r²SCAN relaxation, 128 runs (170 atoms): 113 to 1,440 s each on 16 vCPUs (AMD EPYC, Intel Xeon).", "HSE06 single point, 3 runs (170 atoms): 576 to 967 s each on 16 vCPUs (AMD EPYC, Intel Xeon)."]}